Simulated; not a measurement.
{"fragment": "POF3", "formula": "POF3", "face": "Rh(100)", "about": "Part of a network of reactions for the thermal atomic layer deposition of Rh on itself. The slab was cut from the crystal at rev-vdW-DF2's lattice (a = 3.811 Å), and is 7.6 Å thick, with its lowest 60% of atoms held. In rev-vdW-DF2 its surface energy is 14% above that of the lowest face that was tried, (111). In rev-vdW-DF2's tests of this slab with Cl, CO and an adatom, a finer k-mesh than the energies' moved an energy of adsorption by up to 0.01 eV (0.6%), a wider cell (where the site was the same) by 0.007 eV (0.4%), and more held layers by 0.02 eV (1.1%), where the percentages are of those energies' mean size.", "method": "Plane-wave PAW DFT. rev-vdW-DF2 made the structures and vibrations, from starts that learned potentials proposed, and r²SCAN+rVV10, optB88-vdW and RPBE are single points on those structures. optB88-vdW is close kin to rev-vdW-DF2, so their agreement shows little, and RPBE has no dispersion, so it binds large fragments too weakly. A star marks what is adsorbed. Each fragment is alone in its cell on a clean face, where a film that grows is crowded and rough. Energies are electronic, with no zero-point energy unless they say so. The slab is Rh80, with its lowest 48 atoms held, in a cell of 1.16 nm² by 25 Å, with a dipole correction. Its k-mesh is 2×2 shifted for structures and 3×3 for energies, which are extrapolated from a Gaussian smearing of 0.2 eV. Each energy had a search for lower electronic states. rev-vdW-DF2's also tested for a magnet, and the other methods have spin only where it found one. Free molecules and solids were relaxed in rev-vdW-DF2 too, in cells and meshes of their own, and each method has one cutoff for them and the slab. Atoms count as bonded within 1.22 times the sum of their covalent radii plus 0.1 Å, and hollows of different stacking aren't told apart. Wavenumbers are with the slab held still, so by the reduced mass the stretch of a bond to one of its atoms is too low, by up to about half where that atom is much the lighter.", "search": "The learned potential PET-MAD relaxed 112 starts, which were made by docking it at random sites. It then tried 96 changes to the lowest. Another learned potential relaxed 144 more starts. DFT relaxed 4 of the proposed structures.", "known_errors": ["Against 9 binding energies of H, O and small molecules on Ru, Rh and Ir, derived from measurements, the mean absolute error was 0.33 eV (29% of the mean size) in rev-vdW-DF2, 0.49 (43%) in r²SCAN+rVV10, 0.33 (29%) in optB88-vdW and 0.29 (25%) in RPBE. In rev-vdW-DF2, all of them were too strong. RPBE's error is mostly that of NH₃ and two alkanes, which it binds too weakly or not at all. In rev-vdW-DF2, 7 differences between them of over 0.2 eV (0.61 on average) were 25% off, and 100% had the right sign. So rev-vdW-DF2 missed our pass mark (0.2 eV and 25%, with differences under 50% off and 85% right in sign). Trends between faces are barely tested. No measured case had a halogen, a precursor or a large ligand, or was on Mo or a compound.", "A random 75 early fragments were searched again, about three times as hard and from another seed. In rev-vdW-DF2 that found a state over 0.1 eV lower (3% of a mean formation energy) in 6 of them, by at most 0.8 eV. The larger ones among them had had about 50 to 65 starts on PET-MAD, where later ones have 112."], "first_starts_that_became_something_else_on_PET-MAD": {"PF2O* + F*": 47, "PF3* + O*": 1}, "adsorption_energy_eV": {"reaction": "POF3(g) → POF3*", "rev-vdW-DF2": -0.82, "r²SCAN+rVV10": -1.05, "optB88-vdW": -0.84, "RPBE": 0.2, "range": "1.25 eV, 172% of their mean size (0.23 eV without RPBE)", "signs": "differ, but only by RPBE's"}, "formation_energy_eV": {"reaction": "H2O(g) + PH3(g) + 3 HF(g) → POF3* + 4 H2(g)", "rev-vdW-DF2": -2.57, "r²SCAN+rVV10": -3.09, "optB88-vdW": -2.76, "RPBE": -1.02, "range": "2.07 eV, 88% of their mean size (0.52 eV without RPBE)", "signs": "agree"}, "desorption": {"about": "Whole, by detailed balance with an ideal gas, assuming that every collision sticks with no barrier, on 15 sites a nm². It may react sooner. The adsorbate's atoms vibrate harmonically on a rigid slab, with imaginary modes and those under 50 cm⁻¹ raised to that, which understates the entropy of what is loosely bound.", "°C": [200, 300, 400], "rev-vdW-DF2_zero_point_change_on_adsorbing_eV": -0.03, "free_energy_of_adsorption_at_10_Pa_eV": {"rev-vdW-DF2": [0.41, 0.67, 0.92], "r²SCAN+rVV10": [0.18, 0.44, 0.68], "optB88-vdW": [0.4, 0.65, 0.9]}, "log10_rate_constant_per_s": {"rev-vdW-DF2": [8.3, 9.7, 10.7], "r²SCAN+rVV10": [5.8, 7.7, 8.9], "optB88-vdW": [8.1, 9.6, 10.6], "range": [2.5, 2.0, 1.8]}, "unbound_at_this_structure_or_too_weakly_bound_for_a_rate_in": ["RPBE"]}, "in_rev-vdW-DF2": {"bonded": "O to 2 Rh; P to 2 Rh", "bonds_to_the_slab_Å": {"O1–Rh(s)": [2.04, 2.04], "P2–Rh(s)": [2.47, 2.47]}, "own_bonds_Å": {"O1–P2": 1.76, "P2–F3": 1.67, "P2–F4": 1.6, "P2–F5": 1.6}, "bader_charge_e": -0.74, "bader_charges_e": {"O1": -1.05, "P2": 2.67, "F3": -0.78, "F4": -0.79, "F5": -0.79}, "work_function_eV": {"clean": 5.37, "with_it": 6.02}, "d_band_centre_of_the_bonded_atoms_when_clean_eV": -1.69, "largest_move_of_a_slab_atom_Å": 0.09, "wavenumbers_cm-1": "48 86 94 156 180 193 301 348 411 453 481 555 600 760 776", "poses_and_their_eV_above_it_on_the_structures_mesh": [["O to 2 Rh; P to 2 Rh", 0.0], ["O to 1 Rh", 0.46], ["O to 1 Rh; P to 1 Rh", 0.5]], "structure_Å": "O1 0.00 0.00 1.52; P2 0.00 1.69 2.00; F3 0.00 3.30 2.46; F4 -1.22 1.40 2.99; F5 1.22 1.40 2.99; Rh(s) -1.39 -0.39 0.08; Rh(s) 1.39 -0.39 0.08; Rh(s) -1.34 2.30 0.01; Rh(s) 1.34 2.30 0.01"}, "run_times": ["a search for a fragment's poses with the learned potential PET-MAD (85 atoms): 1,058 s on 16 vCPUs (Intel Xeon).", "relaxations with a learned potential, and not DFT (85 atoms): 29 s on one shared H100.", "rev-vdW-DF2 relaxation of a slab, 5 runs (80 to 85 atoms): 67 to 194 s each on 16 vCPUs (AMD EPYC, Intel Xeon).", "rev-vdW-DF2 single point on a slab, with a search for lower electronic states, 3 runs (80 to 85 atoms): 36 to 1,651 s each on 16 vCPUs (AMD EPYC, Intel Xeon).", "r²SCAN+rVV10 single point on a slab, with a search for lower electronic states, 2 runs (80 to 85 atoms): 157 to 259 s each on 16 vCPUs (AMD EPYC).", "optB88-vdW single point on a slab, with a search for lower electronic states, 2 runs (80 to 85 atoms): 57 to 129 s each on 16 vCPUs (AMD EPYC, Intel Xeon).", "RPBE single point on a slab, with a search for lower electronic states, 2 runs (80 to 85 atoms): 95 to 153 s each on 16 vCPUs (Intel Xeon).", "rev-vdW-DF2 force constants of an adsorbate by finite differences in the DFT code (85 atoms): 857 s on 16 vCPUs (Intel Xeon)."]}